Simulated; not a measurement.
{"formula": "SrMnZr2N4", "space_group": "Cmcm", "property": "relaxed structure and formation energy", "method": {"name": "r²SCAN", "program": "dft", "known_error": "On magnetic metals in our tests, it missed measured formation enthalpies by 0.08 eV per atom and volumes by 2% on average. Its competing phases and elements may have used any of our builds. Put on one zero, their energies agreed within 0.13 meV per atom in nine of ten, but about one magnetic run in fifty ended in another state."}, "notes": ["A learned potential took the relaxation's first steps, and DFT finished it. No distortion of lower symmetry was looked for, except any that an order of spins or orbitals brings, so the crystal may be unstable against one.", "The hull is built from a list of measured and predicted phases of these elements, in the same method. Most of those were relaxed by a learned potential and then loosely by DFT, which in a few left the potential's cell as it was.", "In our tests the cohesive energies of 22 transition metals missed by 0.4 eV per atom on average, and a compound carries its elements' errors in proportion.", "The states at the Fermi level are averaged over about 0.1 eV.", "A label such as N1 counts that element's sites, in the structure's order.", "Our list of phases has no other structure of this formula, so none was compared.", "r²SCAN can give a metal moments that are too large, or that the real one lacks, and can choose the wrong order."], "caution": "Some of these results are doubtful; see the notes after them.", "values": {"formation_energy_eV_per_atom": -1.447, "energy_above_hull_meV_per_atom": 2, "cohesive_energy_eV_per_atom": 5.89, "band_gap_eV": 0.0, "states_at_fermi_level_per_eV_per_atom": 0.16, "unenhanced_sommerfeld_coefficient_mJ_per_K2_per_mol_of_atoms": 0.38, "density_g_per_cm3": 5.94, "volume_Å3_per_atom": 13.31, "magnetic_order": "antiferromagnetic", "kind_of_order_is_decided_in_this_method": true, "net_moment_μB_per_formula_unit": 0.0, "dimensions_of_bonding": 3, "is_polar": false, "nearest_neighbours_Å": {"Mn–N": 1.95, "Zr–N": 2.12, "Sr–N": 2.58}, "neighbours": {"Sr": "8 N (2 at 2.58, 4 at 2.82 and 2 at 3.07 Å) and 3 Mn (1 at 3.01 and 2 at 3.09 Å) [1 more N at 3.64 Å]", "Mn": "4 N at 1.95 Å and 4 Zr at 2.87 Å [MnN₄ tetrahedron, angles 106 to 116°]", "Zr": "6 N at 2.12 to 2.40 Å, 2 Mn at 2.87 Å and 5 Zr (1 at 3.20, 2 at 3.28 and 2 at 3.31 Å) [ZrN₆ octahedron, uneven bonds, angles 83 to 100°]", "N1": "4 Zr at 2.30 Å and 2 Sr at 3.07 Å", "N2": "2 Mn at 1.95 Å (116° apart), 2 Zr at 2.40 Å and 2 Sr at 2.58 Å", "N3": "1 Mn at 1.95 Å, 3 Zr (1 at 2.12 and 2 at 2.28 Å) and 2 Sr at 2.82 Å"}, "shortest_distances_of_other_pairs_Å": {"Sr–Sr": 3.31, "Mn–Mn": 3.31, "Sr–Zr": 3.79}, "lowest_mixture_of_other_formulas": [{"formula": "SrZr4N6", "space_group": "Cmcm", "share_of_atoms": 0.458, "formation_energy_eV_per_atom": -1.759, "structure_is_from": "Alexandria"}, {"formula": "SrZrN2", "space_group": "P4/nmm", "share_of_atoms": 0.333, "formation_energy_eV_per_atom": -1.563, "structure_is_from": "the Materials Project"}, {"formula": "Mn3N2", "space_group": "I4/mmm", "share_of_atoms": 0.208, "formation_energy_eV_per_atom": -0.585, "structure_is_from": "the Materials Project"}], "energy_above_that_mixture_meV_per_atom": 2}, "structure": {"cell": {"a": 3.311, "b": 11.251, "c": 11.435}, "sites": [["Sr", "4c", 0, 0.1001, 0.25], ["Mn", "4c", 0, 0.8322, 0.25], ["Zr", "8f", 0, 0.3664, 0.0475], ["N", "4a", 0, 0, 0], ["N", "4c", 0, 0.4239, 0.25], ["N", "8f", 0, 0.2599, 0.6051]], "relaxed_in": "r²SCAN", "before_relaxation": {"source": "a calculated one from the Alexandria database", "space_group": "Cmcm", "cell": {"a": 3.277, "b": 11.315, "c": 11.306}, "sites": [["Sr", "4c", 0, 0.0991, 0.25], ["Mn", "4c", 0, 0.8322, 0.25], ["Zr", "8f", 0, 0.3665, 0.044], ["N", "4a", 0, 0, 0], ["N", "4c", 0, 0.41, 0.25], ["N", "8f", 0, 0.2608, 0.6136]]}}, "notes_on_the_results": {"notes": ["Through its 8 N, Sr shares faces with 2 Sr, edges with 3 Mn and 10 Zr, and corners with 2 Sr, 2 Mn and 4 Zr. Through its 4 N, Mn shares edges with 3 Sr and 4 Zr, and corners with 2 Sr, 2 Mn (Mn–N–Mn 116°) and 2 Zr. Through its 6 N, Zr shares edges with 5 Sr, 2 Mn and 5 Zr, and corners with 2 Sr, 1 Mn and 3 Zr (Zr–N–Zr 149 to 180°).", "The formation energy is relative to fcc Sr (ferromagnetic in r²SCAN, unlike the real metal; the moments lower that metal by about 8 meV per Sr atom), antiferromagnetic δ-Mn (lower in r²SCAN than its usual form), ω-Zr (lower in r²SCAN than its usual form) and N₂ molecules.", "In its magnetic order, a distortion shifts atoms by up to 0.02 Å, which is averaged out in the structure that is given.", "It has no gap, as the valence and conduction bands overlap, by at least 0.31 eV.", "Its bands, in r²SCAN, touch or overlap only slightly, and that functional can close a real gap."]}, "run_times": {"relaxation_and_ground_state": ["The learned potential PET-OMat, first guess at the structure, which DFT may not use (16 atoms): 11 s on 4 vCPUs (AMD EPYC).", "r²SCAN single point (16 atoms, 48 k-points, spin-polarised): 17 s on 4 vCPUs (AMD EPYC).", "r²SCAN single point, 20 runs (spin-polarised): from 10 s (16 atoms, 240 k-points, light settings) to 79 s (64 atoms, 72 k-points, light settings) on 16 vCPUs (AMD EPYC), summing to 11 min.", "r²SCAN relaxation, 5 runs (spin-polarised): from 29 s (16 atoms, 192 k-points, 6 steps) to 46 s (32 atoms, 100 k-points, 6 steps) on 16 vCPUs (AMD EPYC), summing to 3.0 min.", "r²SCAN single point with band energies, 2 runs (32 atoms, 288 k-points, spin-polarised): 76 s (bands at 25 k-points) and 87 s (bands at 156 k-points) on 16 vCPUs (AMD EPYC).", "Together these used 4.5 vCPU-hours."]}}